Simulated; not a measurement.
{"material": "amorphous SiO₂/largely crystalline HfO₂ with an oxide layer of 75% Pa and 25% B", "family": "dipole layers between amorphous silica and largely crystalline hafnia", "design": {"dopant": "B", "codopant": "Pa", "share": 75}, "added_cations_1e14_per_cm2": {"B": 1.81, "Pa": 5.44}, "method": "Learned potentials made this structure. NEP89 quenched the two films, and PET-MAD relaxed them, and then, with every mass set to 25 u, melted the middle of the stack at 5000 K, held it at 3200 K for 4.5 ps, cooled it to 1400 K in 9 ps and then to 100 K, and relaxed it. r²SCAN at 500 eV (PAW, Γ point, dipole correction) then relaxed it for up to 12 steps, towards 0.12 eV/Å. Atoms tagged 0 stayed where the potentials put them, and those tagged 2 moved as one body. The undoped stacks' and crystalline oxides' values were calculated beforehand in the DFT code, with the same PAW files. A threshold shift is the vacuum step of a blank, which is the same stack with a layer of HfO₂, less this stack's.", "check_against_measurements": "This method missed its check: for six elements, differences between mean shifts were 0.32 V off, where 0.25 was allowed and predicting no change gives 0.44. That supports a large change's direction, and not its size. The other quantities are unchecked. No measured shift was compared for B. No measured shift was compared for Pa.", "limits": "There is no silicon channel, gate metal or fixed charge, and the layer was put at the interface by hand. The potentials have no explicit long-range electrostatics. PET-MAD's energies favour large dipoles more than r²SCAN's do, so it probably exaggerates differences between layers. The slab's free faces can set its gap. The melt's height is fixed by an assumed volume for each oxide, which the added thickness mostly repeats.", "note": "This is one small glass. Its step scatters from glass to glass by 0.6 to 1.2 V, depending on the layer, so only the mean of many is a prediction. A state's shares are as the DFT code divides it among the atoms, and another division would give other shares.", "zero_of_the_shifts": "The blank only adds HfO₂ to HfO₂, which should shift nothing, yet its vacuum step lies 0.26 ± 0.05 V from that of the stack with no layer, for an unknown cause. So the zero of these shifts is unsure by about that much, and those from the blank were mostly more negative than the measured ones. This layer's mean shift is negative from the blank and positive from the stack with no layer, so the calculation doesn't show which way it moves a threshold.", "threshold_shift_of_all_cells_V": {"mean": -0.244, "standard_error": 0.064, "cells": 126, "mean_from_the_stack_with_no_layer": 0.022}, "r2SCAN": {"vacuum_step_hafnia_less_silica_eV": 0.0, "slab_gap_eV": 1.92, "highest_filled_state_shares": {"O": 0.95, "Si": 0.0, "Hf": 0.05, "Pa": 0.0, "B": 0.0}, "lowest_empty_state_shares": {"O": 0.1, "Si": 0.0, "Hf": 0.0, "Pa": 0.9, "B": 0.0}, "threshold_shift_V": -1.64, "largest_force_left_eV_per_angstrom": 0.048, "dopants": {"B": {"effective_coordination_number": 2.99, "oxygen_bond_angstrom": 1.367, "share_of_its_oxygens_on_Si": 0.67, "share_of_its_oxygens_on_Hf": 0.0}, "Pa": {"effective_coordination_number": 5.23, "oxygen_bond_angstrom": 2.174, "share_of_its_oxygens_on_Si": 0.28, "share_of_its_oxygens_on_Hf": 0.62}}, "Si_O_Si_bridges": 41, "oxygens_on_one_Si": 14, "O_O_bonds": 0}, "HSE06_on_that_structure": {"vacuum_step_hafnia_less_silica_eV": -0.024, "slab_gap_eV": 3.311}, "structure_from_the_learned_potentials": {"cell_angstrom": [10.5, 10.5, 29.0], "elements": "O O Si O Si O Si O O O O Si O Si O O Si O O O O O O Si O O O O Si O O O Si Si Si O O Si O O Si O Si O O Si Si O O Si O Si Si O Si Si O O O O O O O O O O O Si O O Si Si O O Hf Hf O O O Hf Hf O O O O Hf Hf O Hf O Hf Hf O O O O O O O Hf Hf O O O O O O O O O Hf Hf O O O Hf Hf O O Hf O Hf O O O O Hf O Hf Hf O Hf Hf O O O O O Hf O Hf O O O O Pa O O Pa O O O Pa Pa B O O O O O B O Pa O O O Pa O O O", "tags": "00001100111011010101000000110000100001011011001110101111010001100100101011122122111212212221211121221111211112211212122221222111222112221212122111111111111111111111111111", "positions_angstrom": [[2.664, 7.051, 7.302], [5.564, 3.476, 7.774], [6.219, 0.589, 6.803], [2.446, 10.055, 8.713], [5.132, 3.471, 11.746], [5.751, 0.819, 10.14], [6.163, 3.412, 6.273], [1.375, 8.033, 5.269], [5.194, 6.709, 12.075], [6.847, 6.553, 9.885], [0.306, 7.438, 12.102], [8.824, 4.387, 7.091], [6.669, 4.016, 11.659], [6.048, 1.352, 13.631], [7.292, 1.156, 7.916], [1.248, 5.586, 10.628], [5.41, 6.345, 5.78], [4.198, 6.957, 9.739], [6.736, 7.254, 5.47], [0.151, 10.014, 10.108], [0.376, 8.959, 7.521], [8.032, 5.595, 7.771], [9.531, 3.603, 8.331], [0.558, 3.048, 8.353], [3.46, 4.846, 8.352], [6.916, 9.828, 6.069], [5.019, 2.132, 12.623], [7.623, 2.662, 9.999], [0.179, 8.973, 5.922], [4.008, 6.889, 5.085], [3.392, 2.081, 8.374], [5.607, 4.732, 5.456], [10.468, 3.033, 11.33], [7.649, 8.38, 6.261], [3.836, 6.4, 8.229], [9.908, 4.815, 5.95], [5.872, 1.86, 5.806], [8.512, 9.148, 13.916], [5.21, 6.528, 7.378], [1.362, 7.868, 9.683], [9.547, 0.057, 11.176], [7.77, 8.082, 7.871], [5.622, 7.276, 10.634], [9.424, 6.881, 9.728], [9.162, 8.438, 5.623], [3.307, 0.58, 7.751], [8.059, 6.808, 8.843], [9.296, 9.718, 12.548], [9.068, 3.917, 11.368], [0.934, 4.253, 5.845], [0.903, 3.565, 12.532], [4.21, 3.451, 8.637], [7.226, 1.184, 9.542], [4.008, 10.137, 11.837], [1.049, 9.28, 8.974], [5.548, 10.237, 11.346], [0.987, 2.714, 5.223], [4.535, 3.477, 10.231], [1.383, 4.032, 7.374], [1.86, 5.415, 5.212], [4.829, 0.07, 7.499], [0.856, 2.96, 9.935], [8.218, 0.126, 10.246], [2.594, 0.757, 6.296], [7.766, 3.491, 6.291], [10.013, 1.518, 11.651], [0.278, 0.039, 5.416], [2.464, 6.873, 5.682], [5.951, 8.834, 10.661], [0.528, 1.597, 7.605], [0.336, 6.943, 10.556], [1.073, 1.298, 6.075], [9.145, 10.376, 17.818], [6.458, 0.115, 12.634], [3.756, 5.231, 19.821], [2.487, 8.756, 23.494], [1.016, 8.76, 22.1], [10.049, 2.443, 14.925], [8.987, 8.768, 21.893], [2.488, 1.755, 23.493], [9.111, 5.278, 19.79], [5.148, 3.628, 20.189], [0.214, 2.162, 17.735], [1.341, 0.008, 23.914], [7.251, 5.104, 14.11], [2.488, 5.253, 23.491], [10.404, 3.506, 22.378], [7.892, 3.53, 19.597], [7.741, 5.258, 23.478], [3.786, 7.005, 23.864], [5.15, 7.007, 22.388], [9.991, 0.832, 16.242], [3.784, 0.006, 23.869], [3.062, 1.227, 17.842], [7.36, 0.889, 19.3], [10.443, 3.579, 20.184], [8.987, 1.757, 21.896], [2.188, 5.751, 18.767], [1.019, 5.255, 22.095], [5.148, 0.007, 22.391], [1.202, 3.926, 18.333], [2.553, 2.237, 14.947], [4.438, 6.508, 15.226], [7.607, 5.934, 18.676], [3.733, 8.761, 21.908], [4.917, 6.92, 20.283], [9.81, 5.078, 15.273], [2.711, 3.321, 19.567], [4.702, 5.178, 18.002], [6.263, 8.758, 22.095], [5.152, 3.506, 22.388], [9.064, 8.752, 19.368], [1.141, 10.332, 15.823], [6.265, 1.755, 22.101], [10.044, 5.031, 18.043], [10.406, 7.007, 22.377], [3.323, 6.397, 16.864], [9.038, 7.01, 23.846], [6.595, 0.005, 23.913], [7.74, 8.758, 23.48], [8.991, 5.259, 21.893], [6.264, 6.736, 14.407], [1.34, 3.507, 23.915], [9.036, 0.01, 23.856], [3.737, 1.754, 21.907], [10.111, 10.426, 20.205], [6.406, 4.134, 18.324], [5.145, 9.951, 17.384], [7.742, 1.756, 23.484], [10.402, 0.01, 22.381], [3.785, 3.502, 23.864], [5.111, 8.689, 19.277], [4.178, 1.862, 19.455], [6.265, 5.258, 22.094], [6.596, 3.51, 23.909], [1.343, 7.004, 23.909], [9.923, 7.071, 20.279], [9.036, 3.508, 23.849], [8.222, 3.633, 15.034], [3.737, 5.253, 21.908], [8.691, 6.299, 16.828], [1.019, 1.758, 22.099], [6.597, 7.009, 23.908], [4.752, 0.014, 20.145], [7.308, 2.265, 13.938], [9.163, 1.745, 19.495], [2.035, 4.485, 16.514], [1.924, 5.856, 13.743], [2.955, 5.978, 11.863], [7.162, 7.267, 16.06], [7.2, 8.308, 13.554], [8.105, 1.979, 16.675], [3.215, 0.551, 15.923], [1.129, 3.905, 14.659], [3.34, 9.376, 12.741], [2.977, 9.742, 13.998], [4.07, 4.4, 12.563], [2.856, 8.13, 12.381], [8.449, 10.304, 15.085], [1.778, 7.449, 15.924], [7.787, 3.539, 11.033], [7.086, 8.771, 19.033], [6.874, 0.389, 17.154], [7.421, 4.451, 16.655], [5.348, 0.871, 15.034], [9.604, 8.085, 14.596], [1.115, 7.974, 14.139], [9.551, 7.785, 17.74], [3.846, 7.898, 17.974], [5.552, 2.273, 17.959]]}, "structure_after_r2SCAN": {"cell_angstrom": [10.5, 10.5, 29.0], "elements": "O O Si O Si O Si O O O O Si O Si O O Si O O O O O O Si O O O O Si O O O Si Si Si O O Si O O Si O Si O O Si Si O O Si O Si Si O Si Si O O O O O O O O O O O Si O O Si Si O O Hf Hf O O O Hf Hf O O O O Hf Hf O Hf O Hf Hf O O O O O O O Hf Hf O O O O O O O O O Hf Hf O O O Hf Hf O O Hf O Hf O O O O Hf O Hf Hf O Hf Hf O O O O O Hf O Hf O O O O Pa O O Pa O O O Pa Pa B O O O O O B O Pa O O O Pa O O O", "tags": "00001100111011010101000000110000100001011011001110101111010001100100101011122122111212212221211121221111211112211212122221222111222112221212122111111111111111111111111111", "positions_angstrom": [[2.664, 7.051, 7.302], [5.564, 3.476, 7.774], [6.219, 0.589, 6.803], [2.446, 10.055, 8.713], [5.17, 3.534, 11.692], [5.752, 0.902, 10.078], [6.163, 3.412, 6.273], [1.375, 8.033, 5.269], [5.177, 6.82, 11.996], [6.841, 6.574, 9.867], [0.254, 7.459, 12.006], [8.824, 4.387, 7.091], [6.703, 4.03, 11.498], [6.03, 1.366, 13.469], [7.292, 1.156, 7.916], [1.266, 5.58, 10.566], [5.41, 6.345, 5.78], [4.171, 6.967, 9.721], [6.736, 7.254, 5.47], [0.164, 9.998, 10.086], [0.376, 8.959, 7.521], [8.032, 5.595, 7.771], [9.531, 3.603, 8.331], [0.558, 3.048, 8.353], [3.46, 4.846, 8.352], [6.916, 9.828, 6.069], [4.987, 2.164, 12.497], [7.768, 2.612, 9.984], [0.179, 8.973, 5.922], [4.008, 6.889, 5.085], [3.392, 2.081, 8.374], [5.607, 4.732, 5.456], [10.534, 3.004, 11.296], [7.649, 8.38, 6.261], [3.836, 6.4, 8.229], [9.908, 4.815, 5.95], [5.872, 1.86, 5.806], [8.458, 9.072, 13.792], [5.21, 6.528, 7.378], [1.373, 7.844, 9.626], [9.572, 0.044, 11.152], [7.77, 8.082, 7.871], [5.608, 7.335, 10.546], [9.434, 6.853, 9.668], [9.162, 8.438, 5.623], [3.307, 0.58, 7.751], [8.054, 6.806, 8.828], [9.39, 9.697, 12.535], [9.136, 3.901, 11.385], [0.934, 4.253, 5.845], [1.09, 3.545, 12.381], [4.21, 3.451, 8.637], [7.265, 1.173, 9.534], [3.902, 10.134, 11.611], [1.061, 9.269, 8.958], [5.463, 10.262, 11.2], [0.987, 2.714, 5.223], [4.482, 3.54, 10.227], [1.383, 4.032, 7.374], [1.86, 5.415, 5.212], [4.829, 0.07, 7.499], [0.894, 2.928, 9.903], [8.213, 0.084, 10.264], [2.594, 0.757, 6.296], [7.766, 3.491, 6.291], [10.064, 1.496, 11.621], [0.278, 0.039, 5.416], [2.464, 6.873, 5.682], [5.889, 8.897, 10.453], [0.528, 1.597, 7.605], [0.337, 6.922, 10.49], [1.073, 1.298, 6.075], [9.156, 10.548, 17.507], [6.31, 0.045, 12.544], [3.764, 5.376, 19.435], [2.516, 8.917, 23.072], [1.046, 8.92, 21.679], [10.009, 2.448, 14.5], [9.016, 8.928, 21.471], [2.518, 1.915, 23.072], [9.087, 5.45, 19.382], [5.165, 3.784, 19.792], [0.235, 2.357, 17.244], [1.37, 0.168, 23.493], [7.144, 5.079, 13.842], [2.517, 5.413, 23.07], [10.434, 3.666, 21.956], [7.936, 3.65, 19.191], [7.77, 5.418, 23.056], [3.815, 7.165, 23.442], [5.18, 7.167, 21.966], [9.966, 0.907, 15.87], [3.814, 0.166, 23.447], [2.961, 1.235, 17.633], [7.402, 1.058, 18.984], [10.465, 3.74, 19.765], [9.017, 1.917, 21.474], [2.173, 5.901, 18.425], [1.049, 5.415, 21.673], [5.178, 0.167, 21.969], [1.188, 4.097, 18.016], [2.469, 2.181, 14.889], [4.311, 6.618, 14.825], [7.55, 6.071, 18.323], [3.762, 8.921, 21.486], [4.945, 7.052, 19.853], [9.796, 5.03, 14.938], [2.726, 3.477, 19.18], [4.696, 5.31, 17.599], [6.292, 8.918, 21.673], [5.181, 3.666, 21.966], [9.025, 8.921, 19.014], [1.002, 10.232, 15.347], [6.294, 1.915, 21.68], [10.043, 5.23, 17.646], [10.435, 7.167, 21.955], [3.292, 6.486, 16.522], [9.067, 7.17, 23.424], [6.624, 0.165, 23.491], [7.769, 8.918, 23.058], [9.02, 5.419, 21.471], [6.175, 6.723, 14.073], [1.37, 3.667, 23.493], [9.065, 0.17, 23.434], [3.766, 1.914, 21.486], [10.134, 10.574, 19.816], [6.406, 4.266, 17.98], [5.004, 10.114, 17.045], [7.772, 1.916, 23.062], [10.432, 0.17, 21.959], [3.814, 3.662, 23.442], [5.034, 8.828, 18.902], [4.167, 2.0, 19.138], [6.294, 5.418, 21.672], [6.625, 3.67, 23.487], [1.372, 7.164, 23.487], [9.911, 7.238, 19.858], [9.065, 3.669, 23.427], [8.197, 3.649, 14.733], [3.766, 5.413, 21.486], [8.678, 6.44, 16.41], [1.048, 1.918, 21.677], [6.626, 7.169, 23.486], [4.792, 0.167, 19.762], [7.347, 2.23, 13.606], [9.214, 1.892, 19.125], [2.099, 4.608, 16.206], [1.821, 5.929, 13.57], [2.94, 5.998, 11.852], [7.03, 7.259, 15.742], [7.221, 8.249, 13.229], [8.088, 2.034, 16.312], [3.229, 0.506, 15.779], [1.109, 3.888, 14.501], [3.337, 9.374, 12.585], [3.112, 9.735, 13.871], [4.191, 4.513, 12.552], [2.794, 8.142, 12.275], [8.325, 10.257, 14.909], [1.642, 7.471, 15.711], [7.864, 3.521, 10.991], [7.005, 9.021, 18.54], [6.849, 0.481, 16.928], [7.471, 4.51, 16.351], [5.345, 0.984, 14.892], [9.502, 7.977, 14.515], [1.033, 8.164, 14.0], [9.42, 7.944, 17.378], [3.772, 8.046, 17.578], [5.546, 2.348, 17.625]]}, "run_times": ["melt and quench of 2 cells with the learned potential PET-MAD, 64 runs (170 atoms): 2,174 to 5,826 s each on 4 vCPUs (AMD EPYC, Intel Xeon).", "r²SCAN relaxation, 128 runs (170 atoms): 224 to 2,794 s each on 16 vCPUs (AMD EPYC, Intel Xeon).", "HSE06 single point, 4 runs (170 atoms): 547 to 1,471 s each on 16 vCPUs (AMD EPYC, Intel Xeon)."]}